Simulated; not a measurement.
{"formula": "CsI2Br", "space_group": "Pnma", "property": "relaxed structure and formation energy", "method": {"name": "r²SCAN+rVV10", "program": "dft"}, "notes": ["A learned potential took the relaxation's first steps, and DFT finished it. No distortion of lower symmetry was looked for, except any that an order of spins or orbitals brings, so the crystal may be unstable against one.", "The values with spin–orbit coupling rest on a further run, with no atom moved. All the others leave it out.", "The hull is built from a list of measured and predicted phases of these elements, in the same method. Most of those were relaxed by a learned potential and then loosely by DFT, which in a few left the potential's cell as it was.", "A label such as I1 counts that element's sites, in the structure's order.", "The formation energy is relative to bcc Cs, solid I₂ and solid Br₂.", "Our list of phases has no other structure of this formula, so none was compared.", "The gap of a halide in r²SCAN+rVV10 is typically 25 to 35% too narrow, by our tests.", "With spin–orbit coupling a gap in r²SCAN+rVV10 is usually too narrow, so it needn't be nearer the real one than the gap without."], "structure": {"cell": {"a": 10.803, "b": 6.544, "c": 9.627}, "sites": [["Cs", "4c", 0.1642, 0.25, 0.0456], ["I", "4c", 0.1277, 0.25, 0.5476], ["I", "4c", 0.4254, 0.25, 0.7653], ["Br", "4c", 0.3365, 0.25, 0.3632]], "relaxed_in": "r²SCAN+rVV10", "before_relaxation": {"source": "a calculated one from the Materials Project", "space_group": "Pnma", "cell": {"a": 10.926, "b": 6.752, "c": 9.855}, "sites": [["Cs", "4c", 0.167, 0.25, 0.0478], ["I", "4c", 0.1292, 0.25, 0.5506], ["I", "4c", 0.4285, 0.25, 0.7665], ["Br", "4c", 0.3343, 0.25, 0.3697]]}}, "values": {"formation_energy_eV_per_atom": -1.06, "energy_above_hull_meV_per_atom": 0, "cohesive_energy_eV_per_atom": 2.35, "band_gap_eV": 2.17, "gap_is_direct": false, "least_direct_gap_eV": 2.22, "density_g_per_cm3": 4.55, "volume_Å3_per_atom": 42.54, "magnetic_order": "none", "formation_energy_with_spin_orbit_eV_per_atom": -1.055, "band_gap_with_spin_orbit_eV": 1.99, "least_direct_gap_with_spin_orbit_eV": 2.0, "dimensions_of_bonding": 3, "is_polar": false, "nearest_neighbours_Å": {"I–I": 2.83, "I–Br": 2.87, "Cs–Br": 3.58}, "neighbours": {"Cs": "4 Br (1 at 3.58, 1 at 3.65 and 2 at 3.71 Å) and 6 I at 3.90 to 4.01 Å [2 more I at 4.81 to 4.85 Å]", "I1": "1 I at 2.83 Å, 1 Br at 2.87 Å (I–I–Br 179°) and 2 Cs at 3.97 Å", "I2": "1 I at 2.83 Å and 4 Cs (1 at 3.90, 1 at 3.95 and 2 at 4.01 Å)", "Br": "1 I at 2.87 Å and 4 Cs (1 at 3.58, 1 at 3.65 and 2 at 3.71 Å)"}, "lowest_mixture_of_other_formulas": [{"formula": "CsI4", "space_group": "P2_1/c", "share_of_atoms": 0.5, "formation_energy_eV_per_atom": -0.77, "structure_is_from": "the Materials Project"}, {"formula": "CsIBr2", "space_group": "Pnma", "share_of_atoms": 0.4, "formation_energy_eV_per_atom": -1.137, "structure_is_from": "our own calculations"}, {"formula": "CsBr", "space_group": "Pm-3m", "share_of_atoms": 0.1, "formation_energy_eV_per_atom": -2.06, "structure_is_from": "the Materials Project"}], "energy_above_that_mixture_meV_per_atom": -14}, "notes_on_the_results": {"notes": ["The relaxed crystal is itself among the listed phases, one from the Materials Project, and the Materials Project or the COD lists a sample in its space group.", "No moments survive from a start with parallel spins.", "The band gap is indirect, from a point near k = (0, 0.3, 0) to the zone-boundary point k = (0, 0, 0.5). The least direct gap lies at a point near k = (0, 0, 0.44). Here k is in the reciprocal axes of the conventional cell."], "on_the_method": {"known_error": "On compounds with a large volume per atom in our tests, it missed measured formation enthalpies by 0.06 eV per atom and volumes by 1.7% on average. Its competing phases and elements may have used any of our builds. Put on one zero, their energies agreed within 0.13 meV per atom in nine of ten, but about one magnetic run in fifty ended in another state."}}, "run_times": {"relaxation_and_ground_state": ["r²SCAN+rVV10 single point, 2 runs (16 atoms): 19 s (12 k-points) and 38 s (16 k-points, spin-polarised) on 4 vCPUs (AMD EPYC).", "r²SCAN+rVV10 relaxation, 2 runs (16 atoms): 13 s (60 k-points, 2 steps) and 20 s (16 k-points, 9 steps) on 16 vCPUs (AMD EPYC).", "r²SCAN+rVV10 single point with band energies, 3 runs (16 atoms, 16 k-points): from 9 s (bands at 14 k-points) to 18 s (bands at 55 k-points) on 16 vCPUs (AMD EPYC), summing to 41 s.", "r²SCAN+rVV10+SOC single point with band energies, 2 runs (16 atoms, 12 k-points): 24 s (with a search for the band edges over many further k-points) and 25 s (bands at 16 k-points) on 16 vCPUs (AMD EPYC).", "Together these used 37 vCPU-minutes."]}}